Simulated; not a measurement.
{"formula": "Cu2MgSnSe4", "space_group": "I-42m", "property": "Seebeck coefficient against doping and temperature", "of": {"carriers": "electrons"}, "method": {"name": "Boltzmann equation at a constant relaxation time, on r²SCAN's bands with spin–orbit coupling", "program": "The DFT code and BoltzTraP2 26.3.1", "known_error": "In our tests on 18 doped crystals with gaps under 1 eV in r²SCAN, it missed 76 measured coefficients by 24 μV/K in the median, and nine in ten by under 100."}, "notes": ["BoltzTraP2 interpolated the bands from 142 k-points that symmetry leaves distinct, and misses further points near the edges by about 4 meV.", "The undoped values hang on the gap, and the coefficient above all on the assumption that electrons and holes have the same relaxation time. At 300 K they hold only for a perfect crystal, since a real one's defects can outnumber so few carriers.", "Each mass is that of one parabolic band with as many electrons and the same conductivity or Seebeck coefficient. Those are of the electrons alone, and count the undoped crystal's own among them.", "The values without an axis are for grains of all orientations side by side.", "While one sign of carrier conducts, the coefficient depends on how the relaxation time changes with energy, and not on its length. The second set of values has scattering in proportion to the density of states, which in doped crystals missed measurements by more, nearly always falling short, and sometimes had the wrong sign.", "Doping only moves the Fermi level in the static crystal's bands, which is crude at 10²¹ per cm³. Phonon drag and polarons are left out, and whether the crystal can be so doped or so heated isn't calculated.", "The remaining notes are on the crystal's structure and ground state.", "r²SCAN puts Cu's and Ag's filled d levels too high, so such a compound's gap is typically 0.6 to 1.1 eV too narrow, and can close."], "caution": "Some of these results are doubtful; see the notes after them.", "structure": {"cell": {"a": 5.799, "c": 11.425}, "sites": [["Cu", "4d", 0, 0.5, 0.25], ["Mg", "2a", 0, 0, 0], ["Sn", "2b", 0, 0, 0.5], ["Se", "8i", 0.2505, 0.2505, 0.1373]], "relaxed_in": "r²SCAN", "starting_structure": "a calculated one from the Open Quantum Materials Database"}, "values": {"net_doping_per_cm3": [1e+18, 1e+19, 1e+20, 1e+21], "seebeck_coefficient_microvolt_per_K": {"300 K": [-167, -64, -37, null], "600 K": [-140, -123, -79, null], "900 K": [-89, -125, -121, null]}, "seebeck_coefficient_with_scattering_by_density_of_states_microvolt_per_K": {"300 K": [-98, -10, 33, null], "600 K": [-114, -39, 33, null], "900 K": [-83, -60, 21, null]}, "seebeck_coefficient_by_axis_microvolt_per_K": {"a": {"300 K": [-167, -64, -40, null], "600 K": [-133, -123, -88, null], "900 K": [-81, -125, -134, null]}, "c": {"300 K": [-168, -63, -30, null], "600 K": [-152, -122, -61, null], "900 K": [-103, -125, -92, null]}}, "conductivity_over_relaxation_time_1e18_per_ohm_m_s": {"300 K": [0.3, 1.9, 9.0, null], "600 K": [0.6, 1.8, 8.4, null], "900 K": [1.6, 2.1, 7.4, null]}, "conductivity_over_relaxation_time_by_axis_1e18_per_ohm_m_s": {"a": {"300 K": [0.29, 1.9, 8.9, null], "600 K": [0.59, 1.7, 8.4, null], "900 K": [1.6, 2.0, 7.6, null]}, "c": {"300 K": [0.32, 2.1, 9.3, null], "600 K": [0.64, 1.9, 8.3, null], "900 K": [1.6, 2.1, 7.0, null]}}, "undoped_seebeck_coefficient_microvolt_per_K": {"300 K": -259, "600 K": -122, "900 K": -82}, "undoped_seebeck_coefficient_with_scattering_by_density_of_states_microvolt_per_K": {"300 K": -278, "600 K": -128, "900 K": -86}, "undoped_seebeck_coefficient_by_axis_microvolt_per_K": {"a": {"300 K": -249, "600 K": -112, "900 K": -74}, "c": {"300 K": -278, "600 K": -140, "900 K": -98}}, "undoped_conductivity_over_relaxation_time_1e18_per_ohm_m_s": {"300 K": 0.033, "600 K": 0.52, "900 K": 1.6}, "undoped_conductivity_over_relaxation_time_by_axis_1e18_per_ohm_m_s": {"a": {"300 K": 0.032, "600 K": 0.51, "900 K": 1.6}, "c": {"300 K": 0.035, "600 K": 0.54, "900 K": 1.6}}, "undoped_carriers_of_each_sign_per_cm3": {"300 K": 9e+16, "600 K": 2.1e+18, "900 K": 9.4e+18}, "fermi_level_above_the_conduction_band_bottom_eV": {"300 K": [0.04, 0.17, 0.44, null], "600 K": [0.04, 0.14, 0.41, null], "900 K": [0.09, 0.13, 0.35, null]}, "conductivity_mass_in_electron_masses": {"300 K": [0.093, 0.14, 0.31, null], "600 K": [0.13, 0.16, 0.34, null], "900 K": [0.2, 0.22, 0.38, null]}, "seebeck_mass_in_electron_masses": {"300 K": [0.072, 0.1, 0.26, null], "600 K": [0.094, 0.11, 0.3, null], "900 K": [0.14, 0.16, 0.33, null]}, "highest_power_factor_over_relaxation_time_1e10_W_per_m_K2_s": {"300 K": 2.5, "600 K": 9.1, "900 K": 18}, "doping_at_that_power_factor_per_cm3": {"300 K": 2e+20, "600 K": 2e+20, "900 K": 3e+20}, "seebeck_coefficient_at_that_power_factor_microvolt_per_K": {"300 K": -45, "600 K": -81, "900 K": -108}, "with_a_coefficient_of_at_least_100_microvolt_per_K": {"highest_power_factor_over_relaxation_time_1e10_W_per_m_K2_s": {"300 K": 0.88, "600 K": 2.9}, "doping_at_that_power_factor_per_cm3": {"300 K": 2e+18, "600 K": 2e+19}, "seebeck_coefficient_at_that_power_factor_microvolt_per_K": {"300 K": -127, "600 K": -100}}, "gap_of_these_bands_eV": 0.19}, "ground_state": {"method": "r²SCAN", "program": "dft", "energy_above_hull_meV_per_atom": 20, "magnetic_order": "none"}, "notes_on_the_results": {"notes": ["The undoped crystal's own electrons and holes change the coefficient by 10 μV/K or more up to 10¹⁸ per cm³ at 600 K and up to 10¹⁹ at 900 K, and the second set's often at heavier doping and lower temperature too. Those values hang on the gap, and on giving electrons and holes the same relaxation time. r²SCAN usually makes a gap too narrow. HSE06 gives these bands a gap of 0.91 eV.", "The bands have a gap of 0.19 eV, against a gap of 0.22 eV without spin–orbit coupling.", "Within 0.3 eV of their bottom, the conduction bands have minima at Γ (one valley).", "A null Seebeck coefficient at one doping is where the Fermi level would lie over 0.5 eV beyond the gap, which wasn't calculated.", "The highest power factor is sought among the dopings of 10¹⁷ to 10²¹ per cm³ that give the coefficient the carriers' own sign, and leave the Fermi level within 0.5 eV of the gap. At 300, 600 and 900 K it is still rising at one of those limits. At 300 and 600 K its coefficient is under 100 μV/K in size, so the carriers' own conduction of heat would leave a poor thermoelectric."]}, "run_times": {"this_property": ["r²SCAN+SOC single point with band energies, 4 runs (8 atoms, 5×5×5 k-mesh): from 13 s (bands at 12 k-points) to 44 s (bands at 59 k-points) on 16 vCPUs (Intel Xeon), summing to 2.0 min.", "BoltzTraP2, band interpolation and Boltzmann transport (8 atoms, 12 bands, 142 irreducible k-points): 10 s on 4 vCPUs (AMD EPYC).", "BoltzTraP2, band interpolation and search for valleys (8 atoms, 12 bands, 142 irreducible k-points): 10 s on 4 vCPUs (AMD EPYC).", "Together these used 33 vCPU-minutes."]}}